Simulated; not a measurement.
{"formula": "Cd4As2Br3", "space_group": "Pa-3", "property": "an insulator's band gap by Slater's half-occupation idea, a semilocal stand-in for GW", "method": {"name": "the DFT-1/2 method, starting from the crystal as relaxed in r²SCAN+rVV10", "program": "VASP 6.6.1; Quantum ESPRESSO 7.5 for the free atoms' tabulated potentials", "run_in": "PBEsol-1/2", "in_general": "Ferreira, Marques and Teles's method (2008) adds to PBEsol the change in an atom's potential on losing half an electron, cut off to give the widest gap. It is self-consistent, without spin–orbit coupling. Against Tran and Blaha's measured gaps (2017), ours average 0.3 eV too wide for 32 semiconductors (at worst 1.0), and too narrow for five wide-gap oxides (0.5), seven wide-gap halides (1.0), and copper(I) oxide and halides (0.9). Quantum ESPRESSO's atomic code gives that change in the potential, and VASP the levels. Our own scripts trim the change, add it to the PAW data, choose the shells and radii, and find the band edges.", "caveats": ["Its base functional and its rule for d shells were kept here partly because the alternatives overshot measured gaps further, and this crystal may have been among those compared."]}, "caution": "Some of these results are doubtful; see the notes after them.", "structure": {"cell": {"a": 12.62}, "sites": [["Cd", "8c", 0.2186, 0.2186, 0.2186], ["Cd", "24d", 0.0139, 0.7485, 0.4742], ["As", "8c", 0.101, 0.101, 0.101], ["As", "8c", 0.4453, 0.4453, 0.4453], ["Br", "24d", 0.0679, 0.7389, 0.6888]], "relaxed_in": "r²SCAN+rVV10", "starting_structure": "a measured one from the Crystallography Open Database"}, "values": {"band_gap_in_PBEsol-1/2_in_eV": 1.45, "excess_of_the_least_direct_gap_over_the_band_gap_in_PBEsol-1/2_in_eV": 0}, "notes_on_the_results": {"notes": ["Band gap in PBEsol-1/2, by VASP, on the structure that r²SCAN+rVV10 gave: 1.45 eV, direct, at Γ.", "In plain PBEsol, the valence top's projection on the atoms' orbitals is 62% As p and 20% Cd p. A quarter of an electron was taken from As 4p, since its atoms are bonded to corrected atoms and share the hole with them.", "The radius was scanned on a coarser k-mesh, where plain PBEsol gives a gap of 1.04 eV. With As 4p's potential cut off at 2.06, 2.41 and 2.82 Å, the gap is 1.40, 1.45 and 1.42 eV, so 2.47 Å was taken, at the peak of a curve through those.", "With the correction, Br 4p holds 15% of the top on that mesh, short of the quarter from which a shell is corrected. Correcting it too would give 1.63 eV there, in place of 1.45. That threshold is only a convention, and a like crystal may fall on its other side.", "With the correction, the projection is 59% As p, 18% Cd p and 12% Br p at the valence top, and 43% Cd s, 20% As s, 11% Br s and 10% As p at the conduction bottom. Only 58% of the bottom projects on the atoms' orbitals, so much of it lies outside their spheres, which those shares don't show.", "Band gap in r²SCAN+rVV10 itself, by our DFT code in the ground state: 1.45 eV, direct, at Γ."]}, "run_times": {"this_calculation": ["VASP, PBEsol-1/2 ground state and band-edge search, with the coarser runs that choose the correction (72 atoms, 2×2×2 k-mesh): 79 min on 60 vCPUs (Intel Xeon)."]}}